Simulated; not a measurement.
{"formula": "NpCo2", "space_group": "R3m", "property": "orbital make-up of the electronic states", "method": {"name": "r²SCAN, with Löwdin's projections of the states", "program": "our DFT code", "known_error": "In our tests on 61 crystals, our DFT code and VASP agreed within 0.05 eV on a centre and 1 point on a share nine times in ten, but another choice of orbitals often changes a share by 10 to 60% of itself, and typically moves a centre by 0.1 eV, or by 0.3 for an early metal's d and 0.7 for a metal's p."}, "notes": ["Our DFT code projects the states on free atoms' orbitals, made orthogonal by Löwdin's method, and our own script averages over energy, so counts and shares are approximate.", "A shell's centre is the mean energy of the middle 80% of its filled states, over all its element's atoms, and its marks are the means around their 10% and 90% points. Its count includes its share of the bonds, so a formally empty shell has one too.", "Energies are from the Fermi level, and states are counted down to −12 eV, or −17 for Np 6d. A shell may have gaps between its marks, so its centre is a mean and needn't be a level. Weight in a distant band can pull a mark far out, and the centre too.", "In reality the 5f states of Np are much changed by spin–orbit coupling and by correlation, which are left out, so their figures are only a rough guide.", "Densities of states are of both spins, and are converged to about 5%, except beside narrow peaks and in dips. Those at the Fermi level are averaged over about 0.1 eV, so beside a steep edge they take in its tail.", "The rest of the states lies in shells that aren't named, such as most elements' outer s, or in no orbital, as between the atoms. Most metals' empty p shells aren't projected on, so their neighbours' counts and shares take in part of that weight.", "The d shell of Np is wide enough to take in part of the neighbours' states, so its weight in the filled states and at the Fermi level can be too high.", "The remaining notes are on the crystal's structure and ground state.", "r²SCAN puts the magnetic metals Cr, Fe and Co too low in energy beside many of their compounds, so one that has been made can seem unstable, most of all where that element is among its competing phases.", "A partly filled 5f shell has several states in r²SCAN, and a calculation can end in one that is up to 0.1 eV per atom above the lowest, with another gap and another ranking of the magnetic orders. In our tests, r²SCAN's volumes for metals with moments on uranium, plutonium or americium ran from 6% too small to 15% too large. An order of the 5f electrons can distort a crystal far more here than it really does: in our tests it strained a cubic one by 3.5%.", "The ground state's moments on neptunium are the spins alone, without the orbital moments that spin–orbit coupling brings. The real moments on neptunium, and their order, may be quite different, and in many such metals they vanish.", "DFT can miss strong correlation in the 5f bands of neptunium, so the real states at the Fermi level may be quite different.", "r²SCAN can give a metal moments that are too large, or that the real one lacks, and can choose the wrong order."], "caution": "The crystal's structure or ground state is in some doubt; see the notes after the results.", "values": {"filled_shells": {"Np 6d": {"electrons_per_atom": 2.9, "centre_eV": -2.93, "lower_mark_eV": -5.0, "upper_mark_eV": -0.9}, "Np 5f": {"electrons_per_atom": 4.1, "centre_eV": -0.99, "lower_mark_eV": -2.4, "upper_mark_eV": -0.2}, "Co 3d": {"electrons_per_atom": 7.7, "centre_eV": -2.45, "lower_mark_eV": -4.1, "upper_mark_eV": -0.8}}, "states_at_the_fermi_level_per_eV_per_atom": 1.23, "mean_states_per_eV_per_atom_in_ranges_from_the_fermi_level": {"−1.5 to 0 eV": 1.64, "−0.3 to 0 eV": 1.3, "0 to 0.3 eV": 0.97, "0 to 1.5 eV": 1.59}, "shares_at_the_fermi_level_percent": {"Co 3d": 51, "Np 5f": 36, "Np 6d": 7, "the rest": 6}, "states_at_the_fermi_level_per_eV_per_atom_of_its_element": {"Np 6d": 0.26, "Np 5f": 1.34, "Co 3d": 0.94}}, "structure": {"cell": {"a": 4.843, "c": 13.175}, "sites": [["Np", "3a", 0, 0, 0], ["Np", "3a", 0, 0, 0.2412], ["Co", "3a", 0, 0, 0.6144], ["Co", "9b", 0.1667, 0.8333, 0.4513]], "relaxed_in": "r²SCAN", "starting_structure": "a measured one from the Crystallography Open Database"}, "ground_state": {"method": "r²SCAN", "program": "our DFT code", "energy_above_hull_meV_per_atom": 2, "magnetic_order": "antiferromagnetic"}, "notes_on_the_results": {"notes": ["Within 1.5 eV of the Fermi level the density of states, per eV and atom and averaged over about 0.1 eV, is highest (2.58) at +1.15 eV. It stays above half of that from +0.48 to +1.48 eV. Within 1.5 eV of the Fermi level it is lowest (0.97) at +0.15 eV.", "The remaining notes are on the crystal's structure and ground state.", "The crystal's relaxation began in space group Fd-3m with 6 atoms in the primitive cell, and didn't keep that symmetry.", "Against the structure on which the magnetic orders were first compared, the lowest one's relaxation strains the crystal by up to 7.2% and shifts atoms by up to 0.08 Å."]}, "run_times": {"this_property": ["Our DFT code, r²SCAN single point with density of states (12 atoms, 9×9×9 k-mesh, 16×16×16 k-mesh for the density of states, spin-polarised): 3.2 min on 16 vCPUs (AMD EPYC)."]}}